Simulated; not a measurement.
{"formula": "CsCoOsP2", "space_group": "I-4m2", "property": "plasma frequency and Fermi velocity", "method": {"name": "r²SCAN", "program": "The DFT code and BoltzTraP2 26.3.1", "known_error": "In our tests on 28 metals, its plasma frequencies missed the measured ones by 13% in the median and were mostly too high, most of all in the magnets Fe and FeSn, at 1.7 and 2.6 times the measured."}, "notes": ["BoltzTraP2 interpolated the bands from 525 irreducible k-points. The sums over the Fermi surface are at 300 K, without spin–orbit coupling. The plasma frequency is Drude's, unscreened. All electrons are taken to have one mean free path λ, which isn't calculated. Correlations that make electrons heavier are left out."], "values": {"plasma_frequency_eV": 2.51, "rms_fermi_velocity_1e5_m_per_s": 4.12, "resistivity_times_mean_free_path_1e-16_ohm_m2": 33.6, "lowest_plasma_frequency_eV": 0.72, "highest_plasma_frequency_eV": 3.03, "resistivity_times_mean_free_path_along_best_axis_1e-16_ohm_m2": 23.3, "resistivity_times_mean_free_path_along_worst_axis_1e-16_ohm_m2": 303}, "structure": {"cell": {"a": 3.83, "c": 14.629}, "sites": [["Cs", "2a", 0, 0, 0], ["Co", "2c", 0, 0.5, 0.25], ["Os", "2d", 0, 0.5, 0.75], ["P", "4e", 0, 0, 0.3334]], "relaxed_in": "r²SCAN", "starting_structure": "a calculated one from the Open Quantum Materials Database"}, "ground_state": {"method": "r²SCAN", "program": "dft", "energy_above_hull_meV_per_atom": 0, "magnetic_order": "none"}, "notes_on_the_results": {"notes": ["The plasma frequency is 3.03 eV in the ab plane and 0.72 along c, with a root mean square of 2.51. On their own k-mesh, these sums have 0.30 states per eV and atom at the Fermi level.", "The resistivity times λ is 23.3 × 10⁻¹⁶ Ω m² in the ab plane and 303 along c, with a harmonic mean of 33.6."]}, "run_times": {"this_property": ["r²SCAN single point with band energies, 4 runs (5 atoms, 400 k-points): from 13 s (bands at 87 k-points) to 35 s (bands at 320 k-points) on 4 vCPUs (Intel Xeon), summing to 1.7 min.", "r²SCAN single point with band energies (5 atoms, 400 k-points, bands at 525 k-points): 17 s on 16 vCPUs (Intel Xeon).", "BoltzTraP2, band interpolation and Boltzmann transport, 3 runs (5 atoms, 6 bands): from 5 s (87 irreducible k-points) to 7 s (525 irreducible k-points) on 4 vCPUs (AMD EPYC), summing to 18 s.", "Together these used 13 vCPU-minutes."]}}